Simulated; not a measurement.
{"formula": "ScInMo2O8", "space_group": "P-3m1", "property": "spin–orbit splittings at the band edges", "method": {"name": "r²SCAN with spin–orbit coupling", "program": "dft", "known_error": "In our tests on 11 semiconductors with no atom heavier than tellurium, r²SCAN's split-off energies were typically 5% under the measured ones (in Carrier and Wei, arXiv:cond-mat/0403409), while its gaps are usually too narrow, and its spin splittings have had only one test against measurement (Sakano et al., arXiv:1205.3005)."}, "notes": ["The bands, and so the gap, were made self-consistent with spin–orbit coupling, with no atom moved.", "The crystal has an inversion, which with time reversal keeps every level twofold, so no band's spins are split.", "The remaining notes are on the crystal's structure and ground state.", "In our tests on oxides, the gap in r²SCAN with a U missed measured ones by 0.5 eV on average, and was about as often too wide as too narrow."], "values": {"r²SCAN_gap_without_the_coupling_eV": 2.97, "r²SCAN_gap_with_the_coupling_eV": 2.95, "valence_top_at": "A", "conduction_bottom_at": "Γ", "valence_spin_splitting_meV": 0, "valence_spin_splitting_coefficient_α_eV_Å": 0, "conduction_spin_splitting_meV": 0, "conduction_spin_splitting_coefficient_α_eV_Å": 0}, "structure": {"cell": {"a": 5.82, "c": 7.285}, "sites": [["Sc", "1a", 0, 0, 0], ["In", "1b", 0, 0, 0.5], ["Mo", "2d", "1/3", "2/3", 0.2497], ["O", "2d", "1/3", "2/3", 0.4859], ["O", "6i", 0.1655, 0.8345, 0.1725]], "relaxed_in": "r²SCAN+U (U = 2.7 eV on Mo)", "starting_structure": "a calculated one from the Open Quantum Materials Database"}, "ground_state": {"method": "r²SCAN+U", "program": "dft", "energy_above_hull_meV_per_atom": 150, "magnetic_order": "none"}, "notes_on_the_results": {"notes": ["Without the coupling, neither edge is a threefold level that lies clear of the other bands, so no split-off energy is given."]}, "run_times": {"this_property": ["r²SCAN single point, 2 runs (12 atoms): 8 s (4×4×4 k-mesh) and 11 s (240 k-points) on 4 vCPUs (AMD EPYC).", "r²SCAN single point with band energies, 2 runs (12 atoms, 4×4×4 k-mesh): 9 s (bands at 39 k-points) and 9 s (bands at 7 k-points) on 4 vCPUs (AMD EPYC).", "r²SCAN+SOC single point with band energies (12 atoms, 4×4×4 k-mesh, with a search for the band edges over many further k-points): 7 s on 16 vCPUs (AMD EPYC).", "Together these used 4.3 vCPU-minutes."]}}